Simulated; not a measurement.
{"material": "amorphous ScTaO₄ on Si", "family": "amorphous insulators on silicon, germanium and other cubic channels", "design": {"channel": "Si", "host": "Sc", "guest": "Ta", "share": 0.5, "nitrogen": 0}, "what": "one periodic stack of amorphous ScTaO₄ and Si(001), with two interfaces", "formula": "Sc19Ta19O92Si88", "method": "A stack is periodic, with two abrupt interfaces on Si(001), and has no native oxide, interlayer, hydrogen or fixed charge. The insulator has just enough extra anions to take the electrons of the faces' cut bonds. The insulator was melted and quenched between the faces by the learned potential PET-MAD, with every mass set to 25 u, under restraints that keep the channel whole, its back bonds free of anions, the anions apart and the film unpolarised. Then r²SCAN relaxed it for up to about eight steps at one k-point, with the channel's inner planes held, and lined up the two sides by the potentials at their atoms. The insulator's edges are medians over 6 cells of the glass alone, which PET-MAD quenched and r²SCAN relaxed. They are from PBE0 with 1/ε∞ of exact exchange, in one snapshot of PET-MAD's zero-point and 300 K vibrations. The channel's edges are HSE06's at r²SCAN's lattice, with the valence edge raised as spin–orbit coupling raises r²SCAN's. The code is our DFT code, but for the channel's lattice and spin–orbit shift and the glass's ε∞, which are VASP's.", "check_against_measurements": {"summary": "This method failed its check, against internal photoemission from one group on 12 channels and photoemission from seven groups on silicon. Between channels, a change in the insulator's conduction edge over the channel's valence edge was 0.68 eV off (root mean square), where 0.5 was allowed and predicting no change gives 0.70. A change of insulator was 0.69 eV off for electrons, against 0.64, and 0.87 for holes, against 0.92. Without silica, both were about twice as far off as predicting no change. Against internal photoemission, the conduction edges of insulators other than silica lay 0.5 eV too low on silicon, on average, and 0.5 eV too high on germanium. Barriers for holes were 0.7 eV too high on average, and Al₂O₃'s and HfO₂'s on silicon 0.9 to 2.3 eV too high. Nine of the alloy channels weren't compared, SiGe among them. The channel's gap, which the barrier for electrons subtracts, is unchecked, as are the density, the permittivity and the bonds.", "properties": {}}, "caveats": ["The potential feels no long-range field, and it sets where the ions near the interface end up, and so the interface's dipole. Melting eight pairs again in r²SCAN moved their mean barriers by up to 0.7 eV, and the standard errors leave that out.", "A stack has a gap if r²SCAN gives it over 0.3 eV at its one k-point. The others are averaged in, and the mean is unsound if they are the majority.", "By our own rule, a cell is partly crystallised if its cations' strongest Bragg peak is over half a perfect crystal's. Glassy ones have 0.15 to 0.4 of it, and some lie between.", "The hybrid's gaps of these glasses can miss those of real films by about 2 eV either way. Silica's is 9.9 eV against a measured 8.9 (Afanas'ev and Stesmans, 2000)."], "against_photoemission": "This very pair wasn't compared. In the check's LaScO₃ on Si, the insulator's conduction edge over the channel's valence edge is 0.18 eV below one group's measured value, and the barrier for holes is within 0.1 eV of what follows from that group's gap of the insulator. In the check's Sc₂O₃ on Si, the insulator's conduction edge over the channel's valence edge is 0.33 eV below one group's measured value, and the barrier for holes is 0.51 eV above what follows from that group's gap of the insulator. In the check's Ta₂O₅ on Si, the barrier for holes is 0.53 eV above one group's measured value. This design may miss by another amount.", "this_stack": {"electron_barrier_ev": 1.292, "hole_barrier_ev": 3.337, "r2scan_gap_at_one_k_point_ev": 1.068}, "mean_of_all_stacks": {"electron_barrier_ev": 0.78, "hole_barrier_ev": 3.846, "percent_with_a_gap": 80.0}, "partly_crystallised": false, "strongest_bragg_peak_of_the_cations": 0.278, "mean_atom_of_the_channel_faces": {"bonds_to_insulator_anions": 2.0, "bonds_to_insulator_cations": 0.0, "bonds_along_the_face": 0.0, "share_with_under_four_bonds": 0.0}, "largest_force_left_ev_angstrom": 0.075, "quench_ps": 13.8, "structure_from_learned_potential": {"lattice_angstrom": [[10.88, 0.0, 0.0], [0.0, 10.88, 0.0], [0.0, 0.0, 32.892]], "sites_fractional": [["Si", 0.9887, 0.9899, 0.4117], ["Si", 0.2679, 0.2728, 0.4151], ["Si", 0.0165, 0.5229, 0.418], ["Si", 0.2301, 0.7252, 0.4192], ["Si", 0.5353, 0.0121, 0.4152], ["Si", 0.729, 0.2321, 0.4091], ["Si", 0.4725, 0.4812, 0.4199], ["Si", 0.7834, 0.779, 0.4128], ["Si", 0.1252, 0.3811, 0.3744], ["Si", 0.3823, 0.1254, 0.3765], ["Si", 0.132, 0.8719, 0.3751], ["Si", 0.3715, 0.6226, 0.3754], ["Si", 0.6164, 0.381, 0.3745], ["Si", 0.8773, 0.1274, 0.3692], ["Si", 0.63, 0.8718, 0.3717], ["Si", 0.8835, 0.6292, 0.3733], ["Si", 0.0045, 0.2554, 0.3311], ["Si", 0.2544, 0.002, 0.3335], ["Si", 0.004, 0.754, 0.331], ["Si", 0.2502, 0.5012, 0.3314], ["Si", 0.4996, 0.2506, 0.3317], ["Si", 0.751, 0.9991, 0.3297], ["Si", 0.4981, 0.7468, 0.3326], ["Si", 0.7506, 0.5028, 0.3332], ["Si", 0.125, 0.125, 0.2894], ["Si", 0.375, 0.375, 0.2894], ["Si", 0.125, 0.625, 0.2894], ["Si", 0.375, 0.875, 0.2894], ["Si", 0.625, 0.125, 0.2894], ["Si", 0.875, 0.375, 0.2894], ["Si", 0.625, 0.625, 0.2894], ["Si", 0.875, 0.875, 0.2894], ["Si", 0.0, 0.0, 0.2481], ["Si", 0.25, 0.25, 0.2481], ["Si", 0.0, 0.5, 0.2481], ["Si", 0.25, 0.75, 0.2481], ["Si", 0.5, 0.0, 0.2481], ["Si", 0.75, 0.25, 0.2481], ["Si", 0.5, 0.5, 0.2481], ["Si", 0.75, 0.75, 0.2481], ["Si", 0.125, 0.375, 0.2067], ["Si", 0.375, 0.125, 0.2067], ["Si", 0.125, 0.875, 0.2067], ["Si", 0.375, 0.625, 0.2067], ["Si", 0.625, 0.375, 0.2067], ["Si", 0.875, 0.125, 0.2067], ["Si", 0.625, 0.875, 0.2067], ["Si", 0.875, 0.625, 0.2067], ["Si", 0.0, 0.25, 0.1654], ["Si", 0.25, 0.0, 0.1654], ["Si", 0.0, 0.75, 0.1654], ["Si", 0.25, 0.5, 0.1654], ["Si", 0.5, 0.25, 0.1654], ["Si", 0.75, 0.0, 0.1654], ["Si", 0.5, 0.75, 0.1654], ["Si", 0.75, 0.5, 0.1654], ["Si", 0.125, 0.125, 0.124], ["Si", 0.375, 0.375, 0.124], ["Si", 0.125, 0.625, 0.124], ["Si", 0.375, 0.875, 0.124], ["Si", 0.625, 0.125, 0.124], ["Si", 0.875, 0.375, 0.124], ["Si", 0.625, 0.625, 0.124], ["Si", 0.875, 0.875, 0.124], ["Si", 0.9966, 0.004, 0.0813], ["Si", 0.2486, 0.2493, 0.0841], ["Si", 0.0003, 0.4993, 0.0832], ["Si", 0.2481, 0.7508, 0.0807], ["Si", 0.4984, 0.9994, 0.0831], ["Si", 0.7506, 0.2482, 0.0816], ["Si", 0.4944, 0.5018, 0.0831], ["Si", 0.7488, 0.7511, 0.0854], ["Si", 0.1199, 0.3686, 0.0432], ["Si", 0.3707, 0.122, 0.0429], ["Si", 0.1193, 0.8755, 0.0395], ["Si", 0.369, 0.6211, 0.0392], ["Si", 0.6164, 0.3699, 0.0433], ["Si", 0.8732, 0.1295, 0.037], ["Si", 0.6201, 0.8677, 0.0442], ["Si", 0.8712, 0.6259, 0.0451], ["Si", 0.0236, 0.237, 0.995], ["Si", 0.2259, 0.0242, 0.0012], ["Si", 0.9643, 0.7713, 0.0028], ["Si", 0.2581, 0.4711, 0.0017], ["Si", 0.4707, 0.2659, 0.0022], ["Si", 0.7557, 0.9763, 0.0038], ["Si", 0.5256, 0.7194, 0.002], ["Si", 0.7273, 0.5153, 0.0078], ["O", 0.663, 0.9511, 0.6218], ["Ta", 0.417, 0.2682, 0.9076], ["O", 0.703, 0.8364, 0.7614], ["O", 0.1974, 0.0684, 0.6401], ["Ta", 0.1071, 0.3674, 0.896], ["O", 0.7794, 0.5778, 0.6888], ["O", 0.9138, 0.8114, 0.7036], ["O", 0.9516, 0.4136, 0.7909], ["O", 0.1977, 0.2148, 0.4536], ["O", 0.6624, 0.7054, 0.5386], ["O", 0.9988, 0.2944, 0.9504], ["Ta", 0.589, 0.9672, 0.7538], ["O", 0.6587, 0.0542, 0.86], ["O", 0.2401, 0.7354, 0.9646], ["Ta", 0.1508, 0.1202, 0.5019], ["O", 0.8571, 0.8725, 0.9874], ["Ta", 0.2883, 0.2225, 0.7376], ["Sc", 0.8311, 0.0908, 0.473], ["O", 0.7204, 0.4819, 0.8912], ["O", 0.9818, 0.5009, 0.9136], ["O", 0.1539, 0.2295, 0.7072], ["Sc", 0.8997, 0.8244, 0.914], ["Sc", 0.8764, 0.0839, 0.5641], ["Ta", 0.7905, 0.7792, 0.5132], ["O", 0.2112, 0.2408, 0.537], ["O", 0.9045, 0.0071, 0.9106], ["O", 0.2403, 0.9114, 0.823], ["O", 0.8956, 0.1939, 0.5157], ["O", 0.7917, 0.6063, 0.7674], ["O", 0.276, 0.0131, 0.5023], ["O", 0.6996, 0.3924, 0.6245], ["O", 0.5129, 0.111, 0.7856], ["O", 0.4028, 0.1955, 0.6936], ["O", 0.1231, 0.624, 0.4312], ["Ta", 0.1392, 0.7692, 0.836], ["Sc", 0.2881, 0.3752, 0.5691], ["O", 0.9341, 0.5365, 0.6208], ["O", 0.371, 0.3732, 0.4311], ["O", 0.5549, 0.2943, 0.8683], ["O", 0.1881, 0.5118, 0.8786], ["O", 0.0279, 0.8551, 0.7989], ["Sc", 0.3956, 0.8748, 0.4974], ["O", 0.6844, 0.0169, 0.9618], ["O", 0.1454, 0.3175, 0.841], ["O", 0.7982, 0.4413, 0.9725], ["O", 0.4651, 0.2054, 0.5958], ["Ta", 0.0959, 0.0155, 0.7943], ["O", 0.5235, 0.5376, 0.4616], ["O", 0.1248, 0.1269, 0.9892], ["O", 0.3842, 0.137, 0.8715], ["Sc", 0.129, 0.6326, 0.9242], ["O", 0.0136, 0.0544, 0.4566], ["O", 0.9284, 0.7084, 0.5345], ["Ta", 0.8402, 0.396, 0.9183], ["Sc", 0.8618, 0.3795, 0.5015], ["O", 0.9435, 0.4727, 0.4563], ["Sc", 0.6134, 0.3374, 0.5748], ["O", 0.2897, 0.7804, 0.4593], ["O", 0.7967, 0.2278, 0.7968], ["O", 0.2882, 0.9807, 0.9575], ["O", 0.2468, 0.2832, 0.9185], ["O", 0.9246, 0.3234, 0.6773], ["O", 0.4134, 0.4878, 0.8291], ["Ta", 0.7881, 0.4368, 0.7767], ["O", 0.4535, 0.8976, 0.8876], ["O", 0.4244, 0.7243, 0.6273], ["O", 0.5683, 0.6681, 0.8605], ["Sc", 0.2387, 0.4655, 0.8167], ["O", 0.1845, 0.4979, 0.9605], ["O", 0.8714, 0.8993, 0.4268], ["O", 0.0529, 0.0205, 0.5391], ["Sc", 0.3873, 0.0266, 0.8254], ["Ta", 0.3428, 0.1618, 0.6401], ["Sc", 0.0354, 0.187, 0.6572], ["Ta", 0.5623, 0.0472, 0.5868], ["O", 0.0127, 0.743, 0.8755], ["O", 0.505, 0.9431, 0.4568], ["O", 0.7529, 0.7295, 0.4592], ["O", 0.6831, 0.8007, 0.6808], ["O", 0.9392, 0.306, 0.8762], ["O", 0.2161, 0.5546, 0.5789], ["O", 0.4817, 0.917, 0.7145], ["Ta", 0.5869, 0.8362, 0.8605], ["O", 0.7568, 0.2313, 0.9206], ["O", 0.992, 0.7228, 0.9569], ["O", 0.9079, 0.0768, 0.6821], ["O", 0.2635, 0.3073, 0.6246], ["O", 0.632, 0.619, 0.9898], ["O", 0.2088, 0.8212, 0.5846], ["Ta", 0.7466, 0.0662, 0.9102], ["O", 0.1788, 0.6371, 0.8057], ["O", 0.0546, 0.0832, 0.8414], ["O", 0.3692, 0.3723, 0.993], ["O", 0.9962, 0.1248, 0.7649], ["Sc", 0.5551, 0.5577, 0.5197], ["O", 0.6903, 0.1582, 0.5701], ["Ta", 0.3211, 0.6971, 0.5829], ["O", 0.9267, 0.9193, 0.6072], ["Sc", 0.0956, 0.9716, 0.5951], ["O", 0.7917, 0.2669, 0.4521], ["O", 0.4097, 0.7069, 0.5349], ["O", 0.6496, 0.1098, 0.4278], ["Sc", 0.0178, 0.5745, 0.568], ["O", 0.7946, 0.954, 0.5175], ["O", 0.6934, 0.4295, 0.5293], ["Sc", 0.6329, 0.2104, 0.8205], ["Ta", 0.5505, 0.4815, 0.8616], ["O", 0.7528, 0.3551, 0.7294], ["O", 0.2463, 0.7608, 0.887], ["O", 0.4587, 0.4434, 0.5588], ["Sc", 0.5228, 0.856, 0.6566], ["O", 0.4357, 0.0055, 0.6303], ["O", 0.5259, 0.8932, 0.8096], ["O", 0.258, 0.0947, 0.7771], ["O", 0.2916, 0.3657, 0.7655], ["Sc", 0.9728, 0.2497, 0.8189], ["Ta", 0.831, 0.4516, 0.6545], ["Sc", 0.8432, 0.1851, 0.7281], ["O", 0.5044, 0.9564, 0.5457], ["O", 0.6981, 0.0729, 0.7293], ["Sc", 0.8329, 0.9258, 0.6576], ["O", 0.9842, 0.4314, 0.5415], ["Ta", 0.3349, 0.8317, 0.9328], ["Ta", 0.7819, 0.7267, 0.7218], ["O", 0.7266, 0.8482, 0.895], ["O", 0.4954, 0.211, 0.9557], ["O", 0.6516, 0.4172, 0.8137], ["O", 0.4531, 0.4452, 0.9091], ["O", 0.9933, 0.1528, 0.6021], ["O", 0.4832, 0.7808, 0.9587]]}, "structure_after_r2scan": {"lattice_angstrom": [[10.88, 0.0, 0.0], [0.0, 10.88, 0.0], [0.0, 0.0, 32.892]], "sites_fractional": [["Si", 0.9907, 0.989, 0.4089], ["Si", 0.2684, 0.2749, 0.4132], ["Si", 0.019, 0.5227, 0.4152], ["Si", 0.2303, 0.7254, 0.4172], ["Si", 0.5338, 0.0118, 0.4128], ["Si", 0.7297, 0.23, 0.4089], ["Si", 0.4752, 0.4799, 0.4177], ["Si", 0.7845, 0.7798, 0.4118], ["Si", 0.1266, 0.3813, 0.3729], ["Si", 0.3809, 0.1255, 0.3759], ["Si", 0.1333, 0.8713, 0.3736], ["Si", 0.3735, 0.6229, 0.3749], ["Si", 0.6196, 0.3798, 0.3741], ["Si", 0.878, 0.1287, 0.3686], ["Si", 0.6299, 0.8705, 0.371], ["Si", 0.8829, 0.6293, 0.3725], ["Si", 0.0052, 0.2558, 0.3304], ["Si", 0.2546, 0.0025, 0.3325], ["Si", 0.0035, 0.7537, 0.3303], ["Si", 0.2516, 0.5021, 0.3307], ["Si", 0.5001, 0.2503, 0.3314], ["Si", 0.7513, 0.999, 0.3294], ["Si", 0.4984, 0.7465, 0.3318], ["Si", 0.7509, 0.5025, 0.3325], ["Si", 0.125, 0.125, 0.2894], ["Si", 0.375, 0.375, 0.2894], ["Si", 0.125, 0.625, 0.2894], ["Si", 0.375, 0.875, 0.2894], ["Si", 0.625, 0.125, 0.2894], ["Si", 0.875, 0.375, 0.2894], ["Si", 0.625, 0.625, 0.2894], ["Si", 0.875, 0.875, 0.2894], ["Si", 0.0, 0.0, 0.2481], ["Si", 0.25, 0.25, 0.2481], ["Si", 0.0, 0.5, 0.2481], ["Si", 0.25, 0.75, 0.2481], ["Si", 0.5, 0.0, 0.2481], ["Si", 0.75, 0.25, 0.2481], ["Si", 0.5, 0.5, 0.2481], ["Si", 0.75, 0.75, 0.2481], ["Si", 0.125, 0.375, 0.2067], ["Si", 0.375, 0.125, 0.2067], ["Si", 0.125, 0.875, 0.2067], ["Si", 0.375, 0.625, 0.2067], ["Si", 0.625, 0.375, 0.2067], ["Si", 0.875, 0.125, 0.2067], ["Si", 0.625, 0.875, 0.2067], ["Si", 0.875, 0.625, 0.2067], ["Si", 0.0, 0.25, 0.1654], ["Si", 0.25, 0.0, 0.1654], ["Si", 0.0, 0.75, 0.1654], ["Si", 0.25, 0.5, 0.1654], ["Si", 0.5, 0.25, 0.1654], ["Si", 0.75, 0.0, 0.1654], ["Si", 0.5, 0.75, 0.1654], ["Si", 0.75, 0.5, 0.1654], ["Si", 0.125, 0.125, 0.124], ["Si", 0.375, 0.375, 0.124], ["Si", 0.125, 0.625, 0.124], ["Si", 0.375, 0.875, 0.124], ["Si", 0.625, 0.125, 0.124], ["Si", 0.875, 0.375, 0.124], ["Si", 0.625, 0.625, 0.124], ["Si", 0.875, 0.875, 0.124], ["Si", 0.9973, 0.0043, 0.081], ["Si", 0.2487, 0.25, 0.0834], ["Si", 0.0011, 0.4989, 0.0826], ["Si", 0.2493, 0.7501, 0.0804], ["Si", 0.4988, 0.9992, 0.0825], ["Si", 0.7509, 0.2484, 0.0813], ["Si", 0.494, 0.5018, 0.0824], ["Si", 0.7495, 0.7507, 0.0846], ["Si", 0.1214, 0.3701, 0.0414], ["Si", 0.3723, 0.1233, 0.0417], ["Si", 0.1212, 0.8765, 0.039], ["Si", 0.3689, 0.6213, 0.0372], ["Si", 0.6173, 0.3705, 0.0425], ["Si", 0.8747, 0.1305, 0.0361], ["Si", 0.6218, 0.8693, 0.0428], ["Si", 0.8721, 0.6249, 0.0436], ["Si", 0.0257, 0.237, 0.9939], ["Si", 0.2262, 0.0265, 0.0003], ["Si", 0.966, 0.773, 0.0025], ["Si", 0.2595, 0.4699, 0.9987], ["Si", 0.4722, 0.2677, 0.0007], ["Si", 0.7586, 0.9779, 0.0022], ["Si", 0.5288, 0.7199, 0.001], ["Si", 0.7268, 0.5154, 0.0062], ["O", 0.6772, 0.9523, 0.618], ["Ta", 0.4251, 0.2709, 0.9058], ["O", 0.7099, 0.8408, 0.7583], ["O", 0.2135, 0.0701, 0.6374], ["Ta", 0.1153, 0.3756, 0.8958], ["O", 0.7852, 0.5837, 0.6856], ["O", 0.9256, 0.8106, 0.7019], ["O", 0.9652, 0.4199, 0.7882], ["O", 0.1928, 0.2224, 0.4517], ["O", 0.6722, 0.7045, 0.5379], ["O", 0.0001, 0.297, 0.9493], ["Ta", 0.596, 0.9719, 0.7518], ["O", 0.667, 0.0522, 0.8555], ["O", 0.2476, 0.7341, 0.963], ["Ta", 0.1514, 0.1258, 0.4998], ["O", 0.8594, 0.8733, 0.9849], ["Ta", 0.303, 0.2237, 0.7373], ["Sc", 0.841, 0.0874, 0.4714], ["O", 0.7283, 0.4803, 0.8869], ["O", 0.9848, 0.5059, 0.9127], ["O", 0.171, 0.2242, 0.7054], ["Sc", 0.9025, 0.8256, 0.9144], ["Sc", 0.8916, 0.0842, 0.5619], ["Ta", 0.7999, 0.778, 0.5125], ["O", 0.218, 0.2427, 0.5354], ["O", 0.9111, 0.0079, 0.9083], ["O", 0.2436, 0.9137, 0.8215], ["O", 0.9211, 0.1913, 0.5124], ["O", 0.8015, 0.6078, 0.7647], ["O", 0.278, 0.0201, 0.4973], ["O", 0.7118, 0.387, 0.6241], ["O", 0.5162, 0.1175, 0.7831], ["O", 0.417, 0.1997, 0.6923], ["O", 0.1236, 0.6242, 0.4292], ["Ta", 0.1421, 0.7718, 0.8355], ["Sc", 0.2965, 0.3778, 0.5666], ["O", 0.9413, 0.5273, 0.6205], ["O", 0.3721, 0.3741, 0.4293], ["O", 0.555, 0.2984, 0.8632], ["O", 0.1898, 0.5215, 0.8759], ["O", 0.0295, 0.8605, 0.7991], ["Sc", 0.3944, 0.8773, 0.4949], ["O", 0.6916, 0.0228, 0.9596], ["O", 0.157, 0.3247, 0.84], ["O", 0.7933, 0.4414, 0.9695], ["O", 0.4816, 0.2072, 0.5943], ["Ta", 0.1018, 0.0182, 0.7935], ["O", 0.5286, 0.5354, 0.4596], ["O", 0.1259, 0.1271, 0.9855], ["O", 0.3939, 0.1362, 0.8706], ["Sc", 0.1329, 0.6387, 0.9231], ["O", 0.0205, 0.05, 0.454], ["O", 0.9375, 0.7051, 0.5332], ["Ta", 0.8453, 0.3974, 0.9166], ["Sc", 0.8716, 0.3773, 0.4991], ["O", 0.946, 0.4684, 0.4532], ["Sc", 0.625, 0.3392, 0.5731], ["O", 0.2894, 0.781, 0.4575], ["O", 0.8073, 0.2411, 0.7947], ["O", 0.2916, 0.9818, 0.9569], ["O", 0.2554, 0.2857, 0.9155], ["O", 0.9397, 0.3193, 0.6761], ["O", 0.4191, 0.5003, 0.8259], ["Ta", 0.7998, 0.4379, 0.7749], ["O", 0.4585, 0.8929, 0.8844], ["O", 0.4389, 0.7252, 0.6242], ["O", 0.5829, 0.6714, 0.8561], ["Sc", 0.2438, 0.4733, 0.8147], ["O", 0.1887, 0.4937, 0.9561], ["O", 0.8728, 0.9004, 0.4246], ["O", 0.0636, 0.0168, 0.5379], ["Sc", 0.3927, 0.0279, 0.8243], ["Ta", 0.3586, 0.1646, 0.639], ["Sc", 0.0499, 0.1843, 0.6559], ["Ta", 0.5748, 0.0495, 0.5835], ["O", 0.0144, 0.7461, 0.8749], ["O", 0.5039, 0.9414, 0.4543], ["O", 0.7596, 0.7294, 0.4586], ["O", 0.6954, 0.806, 0.6782], ["O", 0.9526, 0.3136, 0.8742], ["O", 0.2244, 0.5553, 0.5773], ["O", 0.4928, 0.9233, 0.7112], ["Ta", 0.5948, 0.8402, 0.8575], ["O", 0.7645, 0.2314, 0.9132], ["O", 0.999, 0.7258, 0.9565], ["O", 0.9182, 0.0758, 0.6803], ["O", 0.2798, 0.3084, 0.6221], ["O", 0.6331, 0.6191, 0.9871], ["O", 0.2255, 0.8235, 0.5807], ["Ta", 0.7529, 0.0639, 0.9072], ["O", 0.1832, 0.6449, 0.8029], ["O", 0.0625, 0.0912, 0.8398], ["O", 0.372, 0.3733, 0.9889], ["O", 0.0054, 0.129, 0.7629], ["Sc", 0.5649, 0.5578, 0.5173], ["O", 0.7032, 0.1602, 0.5657], ["Ta", 0.3334, 0.6959, 0.5804], ["O", 0.943, 0.9178, 0.606], ["Sc", 0.1111, 0.9715, 0.5931], ["O", 0.7895, 0.2612, 0.4531], ["O", 0.4182, 0.7068, 0.5321], ["O", 0.6465, 0.1097, 0.4252], ["Sc", 0.0243, 0.5724, 0.5676], ["O", 0.8061, 0.9538, 0.5165], ["O", 0.7035, 0.4288, 0.5274], ["Sc", 0.6412, 0.2125, 0.8181], ["Ta", 0.5571, 0.486, 0.8579], ["O", 0.7712, 0.3653, 0.7251], ["O", 0.248, 0.7673, 0.886], ["O", 0.4692, 0.4451, 0.5569], ["Sc", 0.5356, 0.858, 0.6534], ["O", 0.4509, 0.0085, 0.6279], ["O", 0.5307, 0.8973, 0.8062], ["O", 0.2647, 0.0953, 0.7758], ["O", 0.2983, 0.3688, 0.7637], ["Sc", 0.9871, 0.2582, 0.8175], ["Ta", 0.8387, 0.4474, 0.6556], ["Sc", 0.8567, 0.1879, 0.7258], ["O", 0.5095, 0.962, 0.5427], ["O", 0.7078, 0.0809, 0.7297], ["Sc", 0.8451, 0.9243, 0.6554], ["O", 0.9939, 0.433, 0.5389], ["Ta", 0.3409, 0.8347, 0.9322], ["Ta", 0.7918, 0.729, 0.7198], ["O", 0.7303, 0.8551, 0.8941], ["O", 0.5032, 0.2144, 0.954], ["O", 0.6561, 0.4223, 0.8094], ["O", 0.4606, 0.4487, 0.9054], ["O", 0.0064, 0.1529, 0.6008], ["O", 0.4889, 0.7841, 0.9575]]}, "definitions": "The barrier for holes is the channel's valence edge less the insulator's, and that for electrons is the insulator's conduction edge less the channel's. By our own rule, the glass's valence edge passes over one filled level for every 20 anions, which in oxides usually puts it 0.2 to 0.7 eV under the highest, and with nitrogen can put it further. Its conduction edge passes over up to as many empty levels that are spread over fewer than ten atoms.", "run_times": ["r²SCAN and HSE06 on the channel's crystal in our DFT code (8 atoms): 26 s on 16 vCPUs (Intel Xeon).", "melt, quench and vibrations of the glass with PET-MAD, 6 runs (102 atoms): 1,487 to 1,581 s each on 4 vCPUs (AMD EPYC).", "r²SCAN relaxation of the glass in our DFT code, 6 runs (102 atoms): 207 to 460 s each on 16 vCPUs (AMD EPYC).", "levels of the glass in our DFT code, once with HSE06 and twice with dielectric-dependent PBE0, 6 runs (102 atoms): 228 to 411 s each on 16 vCPUs (AMD EPYC).", "melt and quench of the insulator on the channel with PET-MAD, 10 runs (218 atoms): 449 to 1,263 s each on 16 vCPUs (AMD EPYC, Intel Xeon).", "r²SCAN relaxation of the stack in our DFT code, 10 runs (218 atoms): 136 to 573 s each on 16 vCPUs (AMD EPYC, Intel Xeon)."]}